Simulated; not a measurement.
{"fragment": "SiO", "formula": "SiO", "face": "Mo₃Si(110)", "about": "Part of a network of reactions for the thermal atomic layer deposition of Mo3Si on itself. The slab was cut from the crystal at rev-vdW-DF2's lattice (a = 4.891 Å), and is 6.7 Å thick, with its lowest 44% of atoms held and Si outermost. In rev-vdW-DF2 it had the lowest surface energy of 15 endings of 5 low-index faces that aren't polar, each in its smallest cell, at chemical potentials midway between those of the film's equilibria with its two neighbouring solids. In rev-vdW-DF2's tests of this slab with Cl, CO and an adatom, a finer k-mesh than the energies' moved an energy of adsorption by up to 0.008 eV (0.5%), a wider cell (where the site was the same) by 0.005 eV (0.3%), and more held layers by 0.05 eV (3.1%), where the percentages are of those energies' mean size.", "method": "Plane-wave PAW DFT. rev-vdW-DF2 made the structures and vibrations, from starts that learned potentials proposed, and r²SCAN+rVV10, optB88-vdW and RPBE are single points on those structures. optB88-vdW is close kin to rev-vdW-DF2, so their agreement shows little, and RPBE has no dispersion, so it binds large fragments too weakly. A star marks what is adsorbed. Each fragment is alone in its cell on a clean face, where a film that grows is crowded and rough. Energies are electronic, with no zero-point energy unless they say so. The slab is Mo48Si24, with its lowest 32 atoms held, in a cell of 1.35 nm² by 22.5 Å, with a dipole correction. Its k-mesh is 2×2 shifted for structures and 3×3 shifted for energies, which are extrapolated from a Gaussian smearing of 0.2 eV. Each energy had a search for lower electronic states. rev-vdW-DF2's also tested for a magnet, and the other methods have spin only where it found one. Free molecules and solids were relaxed in rev-vdW-DF2 too, in cells and meshes of their own, and each method has one cutoff for them and the slab. Atoms count as bonded within 1.22 times the sum of their covalent radii plus 0.1 Å, and hollows of different stacking aren't told apart. Wavenumbers are with the slab held still, so by the reduced mass the stretch of a bond to one of its atoms is too low, by up to about half where that atom is much the lighter.", "search": "The learned potential PET-MAD relaxed 40 starts, which were made by docking it at random sites. It then tried 16 changes to the lowest. Another learned potential relaxed 48 more starts. DFT relaxed 3 of the proposed structures.", "known_errors": ["Against 9 binding energies of H, O and small molecules on Ru, Rh and Ir, derived from measurements, the mean absolute error was 0.33 eV (29% of the mean size) in rev-vdW-DF2, 0.49 (43%) in r²SCAN+rVV10, 0.33 (29%) in optB88-vdW and 0.29 (25%) in RPBE. In rev-vdW-DF2, all of them were too strong. RPBE's error is mostly that of NH₃ and two alkanes, which it binds too weakly or not at all. In rev-vdW-DF2, 7 differences between them of over 0.2 eV (0.61 on average) were 25% off, and 100% had the right sign. So rev-vdW-DF2 missed our pass mark (0.2 eV and 25%, with differences under 50% off and 85% right in sign). Trends between faces are barely tested. No measured case had a halogen, a precursor or a large ligand, or was on Mo or a compound.", "No measured case had B, Si, P, a bare cluster or a C–C scission, and the error in an energy of formation grows with each atom.", "A random 75 early fragments were searched again, about three times as hard and from another seed. In rev-vdW-DF2 that found a state over 0.1 eV lower (3% of a mean formation energy) in 6 of them, by at most 0.8 eV. The larger ones among them had had about 50 to 65 starts on PET-MAD, where later ones have 112."], "adsorption_energy_eV": {"reaction": "SiO(g) → SiO*", "rev-vdW-DF2": -2.7, "r²SCAN+rVV10": -3.11, "optB88-vdW": -2.52, "RPBE": -2.16, "range": "0.95 eV, 36% of their mean size (0.59 eV without RPBE)", "signs": "agree"}, "formation_energy_eV": {"reaction": "H2O(g) + SiH4(g) → SiO* + 3 H2(g)", "rev-vdW-DF2": -1.39, "r²SCAN+rVV10": -1.36, "optB88-vdW": -1.29, "RPBE": -0.8, "range": "0.59 eV, 49% of their mean size (0.10 eV without RPBE)", "signs": "agree"}, "desorption": {"about": "Whole, by detailed balance with an ideal gas, assuming that every collision sticks with no barrier, on 15 sites a nm². It may react sooner. The adsorbate's atoms vibrate harmonically on a rigid slab, with imaginary modes and those under 50 cm⁻¹ raised to that, which understates the entropy of what is loosely bound.", "°C": [200, 300, 400], "rev-vdW-DF2_zero_point_change_on_adsorbing_eV": 0.05, "free_energy_of_adsorption_at_10_Pa_eV": {"rev-vdW-DF2": [-1.48, -1.24, -1.0], "r²SCAN+rVV10": [-1.89, -1.65, -1.41], "optB88-vdW": [-1.31, -1.06, -0.82], "RPBE": [-0.94, -0.7, -0.46]}, "log10_rate_constant_per_s": {"rev-vdW-DF2": [-11.7, -6.8, -3.4], "r²SCAN+rVV10": [-16.1, -10.5, -6.5], "optB88-vdW": [-9.8, -5.3, -2.1], "RPBE": [-6.0, -2.1, 0.6], "range": [10.1, 8.4, 7.1], "range_without_RPBE": [6.3, 5.2, 4.4]}}, "in_rev-vdW-DF2": {"bonded": "O to 1 Si; Si to 3 Mo and 3 Si", "bonds_to_the_slab_Å": {"O1–Si(s)": [1.76], "Si2–Mo(s)": [2.38, 2.77, 2.77], "Si2–Si(s)": [2.55, 2.87, 2.87]}, "own_bonds_Å": {"O1–Si2": 1.66}, "bader_charge_e": -0.83, "bader_charges_e": {"O1": -1.62, "Si2": 0.79}, "work_function_eV": {"clean": 4.7, "with_it": 4.84}, "d_band_centre_of_the_bonded_atoms_when_clean_eV": -0.36, "largest_move_of_a_slab_atom_Å": 0.17, "wavenumbers_cm-1": "74 176 203 272 470 810", "poses_and_their_eV_above_it_on_the_structures_mesh": [["O to 1 Si; Si to 3 Mo and 3 Si", 0.0], ["O to 1 Si; Si to 2 Mo and 2 Si", 0.26], ["O to 1 Mo and 1 Si; Si to 3 Mo and 2 Si", 0.31]], "structure_Å": "O1 0.00 0.00 1.62; Si2 0.85 1.20 0.85; Si(s) -0.57 -0.80 0.16; Mo(s) 1.47 -0.04 -1.55; Mo(s) -0.53 1.37 -1.55; Mo(s) 1.95 2.75 -0.58; Si(s) 3.55 0.74 0.01; Si(s) -0.49 3.60 0.01"}, "run_times": ["a search for a fragment's poses with the learned potential PET-MAD (74 atoms): 192 s on 16 vCPUs (AMD EPYC).", "relaxations with a learned potential, and not DFT (74 atoms): 6 s on one shared H100.", "rev-vdW-DF2 relaxation of a slab, 4 runs (72 to 74 atoms): 31 to 99 s each on 16 vCPUs (AMD EPYC).", "rev-vdW-DF2 single point on a slab, with a search for lower electronic states, 3 runs (72 to 74 atoms): 19 to 259 s each on 16 vCPUs (AMD EPYC).", "r²SCAN+rVV10 single point on a slab, with a search for lower electronic states, 2 runs (72 to 74 atoms): 95 to 217 s each on 16 vCPUs (AMD EPYC).", "optB88-vdW single point on a slab, with a search for lower electronic states, 2 runs (72 to 74 atoms): 30 to 71 s each on 16 vCPUs (AMD EPYC).", "RPBE single point on a slab, with a search for lower electronic states, 2 runs (72 to 74 atoms): 39 to 51 s each on 16 vCPUs (AMD EPYC).", "rev-vdW-DF2 force constants of an adsorbate by finite differences in the DFT code (74 atoms): 279 s on 16 vCPUs (AMD EPYC)."]}